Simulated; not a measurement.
{"formula": "La(OH)Se", "space_group": "P2_1/m", "property": "band gap", "method": {"name": "HSE06, without phonons or spin–orbit coupling, but for the values that name the coupling", "program": "dft", "known_error": "In our tests on 150 semiconductors to which it gave 1 to 4 eV, HSE06 missed the measured gap by 0.3 eV on average, and was up to about 1 eV too narrow in ionic ones."}, "notes": ["HSE06's band edges were sought on its k-mesh, at points where the ground state's bands lie at or near their edges, and where its own levels pointed to a narrower gap. So a place that symmetry doesn't fix is usually taken from those bands, and is only rough.", "The change that spin–orbit coupling makes to the gap is from HSE06 made self-consistent with it.", "In our tests on 16 gaps under 4 eV, HSE06 with the coupling was 0.2 eV narrower than measured on average, and it can be 1 eV narrower in an ionic crystal.", "Coordinates of k are in the reciprocal axes of the conventional cell."], "structure": {"cell": {"a": 5.978, "b": 4.265, "c": 6.804, "beta": 114.19}, "sites": [["La", "2e", 0.1505, 0.25, 0.2825], ["O", "2e", 0.8276, 0.25, 0.9072], ["H", "2e", 0.6621, 0.25, 0.9001], ["Se", "2e", 0.6882, 0.25, 0.3575]], "relaxed_in": "r²SCAN", "starting_structure": "a calculated one, made by putting other elements into a structure from the Materials Project or the Crystallography Open Database and relaxing it with the learned potential PET-OMat"}, "values": {"band_gap_eV": 3.29, "gap_type": "indirect", "valence_top_at": "zone-boundary point k = (0, 0, 0.5)", "conduction_bottom_at": "near k = (0, 0.37, 0)", "least_direct_gap_eV": 3.62, "least_direct_gap_at": "near k = (0, 0.25, 0)", "band_gap_with_spin_orbit_eV": 3.15, "least_direct_gap_with_spin_orbit_eV": 3.51}, "ground_state": {"method": "r²SCAN", "program": "dft", "energy_above_hull_meV_per_atom": 0, "band_gap_eV": 2.8, "magnetic_order": "none"}, "run_times": {"this_property": ["HSE06 single point with band energies (8 atoms, 64 k-points, bands at 2 k-points): 9 s on 16 vCPUs (AMD EPYC).", "r²SCAN+SOC single point with band energies (8 atoms, 48 k-points, with a search for the band edges over many further k-points): 7 s on 16 vCPUs (AMD EPYC).", "HSE06+SOC single point with band energies (8 atoms, 64 k-points, bands at 2 k-points): 1.9 min on 16 vCPUs (AMD EPYC).", "Together these used 35 vCPU-minutes."]}}